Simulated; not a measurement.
{"formula": "AgCd2GaS4", "space_group": "Pmn2_1", "property": "lattice thermal conductivity", "of": {"temperature_K": 600}, "method": {"name": "the phonons' Boltzmann equation with three-phonon, four-phonon and isotope scattering, and wave-like tunnelling between branches, on forces from r²SCAN", "program": "The DFT code, phono3py 4.13 and FourPhonon 1.3, with our own scripts for the force constants", "known_error": "In our tests near 300 K, some in PBEsol, crystals that were too anharmonic for this method or had imaginary modes came out at 0.3 to 4 times the measured value."}, "notes": ["An element's sites are numbered in the order in which the structure lists them.", "Wavevectors q are in the reciprocal axes of the conventional cell.", "The remaining notes are on the crystal's structure and ground state.", "r²SCAN puts Cu's and Ag's filled d levels too high, so such a compound's gap is typically 0.6 to 1.1 eV too narrow, and can close."], "caution": "Some of these results are doubtful; see the notes after them.", "structure": {"cell": {"a": 8.178, "b": 6.926, "c": 6.631}, "sites": [["Ag", "2a", 0, 0.1596, 0], ["Cd", "4b", 0.2472, 0.3239, 0.496], ["Ga", "2a", 0, 0.8228, 0.4998], ["S", "2a", 0, 0.1338, 0.6146], ["S", "2a", 0, 0.8201, 0.1557], ["S", "4b", 0.2324, 0.6749, 0.6125]], "relaxed_in": "r²SCAN", "starting_structure": "a measured one from the Crystallography Open Database"}, "values": {"conductivity_W_per_m_K": null}, "ground_state": {"method": "r²SCAN", "program": "dft", "energy_above_hull_meV_per_atom": 0, "magnetic_order": "none"}, "notes_on_the_results": {"notes": ["The conductivity isn't settled, since in displacements as large as thermal motion's at 600 K the cubic forces are 32.1% of the harmonic ones, and we trust force constants of the lattice at rest only up to 30%. Its phonons' widths are on average 5.7% of their frequencies. The fitted force constants give no imaginary phonon.", "The solution itself came to 0.90 W/(m K), as a mean over directions. That and the figures below may be far off, and count as no values. In our tests, crystals that were too anharmonic mostly came out at 0.4 to 0.9 times their measured conductivities, but CuI at 4 times. The force constants were fitted to the forces in 86 randomly displaced supercells, with Born charges found by perturbation theory with r²SCAN.", "By direction, the solution came to 0.91 W/(m K) along a, 0.84 along b and 0.95 along c.", "The heat capacity is 1.73 MJ/(m³ K). In displacements as large as classical thermal motion's, the cubic forces are 32% of the harmonic ones. The strongest bonds set that figure, which says little of a loosely held atom. Over all the modes, most of which carry little heat, the phonons' widths are on average 5.7% of their frequencies, and would be 3.2% without four-phonon scattering. Four-phonon collisions make 35% of the scattering of those that carry the heat.", "Half of the heat is carried by phonons below 25 cm⁻¹, and nine tenths below 70, in a spectrum that reaches 367 and whose widest gap runs from 158 to 213. Half is carried by free paths of over 40 nm, in modes that hold 0.27% of the heat capacity. Half is carried by phonons that are faster than 1.8 km/s, and half by those that live longer than 14 ps. These medians follow whichever modes still carry the heat, so more scattering can raise them.", "By frequency, 40% of the heat is carried below 20 cm⁻¹, and from there, in steps of 10 cm⁻¹, the shares are 27, 12, 4, 5, 3, 3, 1 and 2%, with 4% above 100. By branch, counted from the lowest at each wavevector, the first 6 carry 32, 34, 13, 1, 1 and 1%, and the other 42 together 19%.", "These are the 8 modes with the largest shares of the heat on this mesh of 441 wavevectors, each with its number of equivalent wavevectors, its frequency, speed and lifetime, and their joint share: branch 2 at q = (0, 1/7, 1/9), ×4, 19 cm⁻¹, 2.4 km/s, 36 ps, 4.4%; branch 2 at q = (1/7, 0, 1/9), ×4, 19 cm⁻¹, 2.4 km/s, 38 ps, 4.2%; branch 2 at q = (1/7, 0, 0), ×2, 11 cm⁻¹, 1.9 km/s, 91 ps, 3.8%; branch 2 at q = (1/7, 1/7, 1/9), ×8, 21 cm⁻¹, 2.1 km/s, 21 ps, 3.6%; branch 1 at q = (1/7, 1/7, 0), ×4, 16 cm⁻¹, 1.8 km/s, 50 ps, 3.5%; branch 1 at q = (0, 1/7, 0), ×2, 12 cm⁻¹, 1.8 km/s, 76 ps, 3.5%; branch 3 at q = (0, 1/7, 0), ×2, 29 cm⁻¹, 4.0 km/s, 13 ps, 3.0%; branch 3 at q = (0, 0, 1/9), ×2, 27 cm⁻¹, 4.6 km/s, 13 ps, 2.9%. The modes nearest Γ also stand for the longer waves that the mesh misses, so their shares, and those of the lowest frequencies, depend on the mesh. The four-phonon rates are sampled at random, so the lifetime and share of a mode that is scattered mostly that way can be far off.", "It would be 64% higher without four-phonon scattering, the same with one isotope of each element, and the same by relaxation times, which treat every collision as resisting the flow. Tunnelling between modes gives 17% of it, or 0.16 W/(m K), which is left out of the shares of the heat above. Our own correction for the longest sound waves, which phono3py's mesh samples poorly, gives 17% of the conductivity. In grains of 100 nm, whose walls scatter every phonon, it is 0.67 W/(m K), or 74% as much. Of the heat in those grains, tunnelling aside, half is carried below 28 cm⁻¹ and nine tenths below 81, and the lowest three branches carry 69%. With the bulk crystal's tunnelling, the conductivity within such a grain is 0.69 W/(m K) along a, 0.62 along b and 0.69 along c. Tunnelling isn't calculated again for the mean values without four-phonon scattering, with one isotope of each element and in grains, but is held at 0.16 W/(m K).", "By the fitted force constants, the lowest optical mode at Γ is 36 cm⁻¹, moving the atoms mostly along a, with 71% of its kinetic energy on Ag and 14% on S (14% on S3); and the lowest mode of the waves that double the cell, at q = (0, 1/2, 0), is 32 cm⁻¹, moving the atoms mostly along a, with 49% of its kinetic energy on Ag, 22% on Cd, 18% on S (13% on S3) and 11% on Ga. Under 40 cm⁻¹ the fit can be off by tens of cm⁻¹, and can hide a weak instability.", "At 600 K its phonons are strongly damped. Heat then also shifts their frequencies, which is left out, and can change the value by a third or more.", "A separate calculation of its harmonic spectrum, by frozen waves, found no imaginary mode at its own wavevectors."]}, "run_times": {"this_property": ["Drawing of randomly displaced supercells: 2 s on 4 vCPUs (AMD EPYC).", "r²SCAN single point, 90 runs: from 9 s (48 atoms, 6 k-points) to 46 s (80 atoms, 12 k-points) on 16 vCPUs (AMD EPYC), summing to 30 min.", "r²SCAN DFPT permittivity and Born charges with their ground state (16 atoms, 48 k-points, 180-point k-mesh for the density and further k-points of its own for the field's response): 4.9 min on 16 vCPUs (Intel Xeon).", "phono3py and FourPhonon, phonon Boltzmann transport with three-phonon scattering and randomly sampled four-phonon processes, after a fit of force constants to given forces (16 atoms, 441 three-phonon q-points): 3.2 min on 16 vCPUs (AMD EPYC).", "Together these used 10 vCPU-hours."]}}